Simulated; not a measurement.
{"what": "Modifying a surface, as before an etch: added O, on bare Al(100)", "coverage": "16 O atoms in the cell, which is 12.6 per nm², or 1 for each (1×1) cell of the unreconstructed face", "series": "The coverage changes, through 1, 4, 8, 12, 16, 24 and 32 in the cell.", "method": "Plane-wave PAW DFT in our DFT code, with a smooth cutoff centred on 570 eV, a Γ-centred 3×3 mesh, a dipole correction, and Gaussian smearing of 0.2 eV, extrapolated to zero. Slabs and gases were relaxed in r²SCAN+rVV10. RPBE and rev-vdW-DF2 are single points on the r²SCAN+rVV10 structures and lattice, and of those only rev-vdW-DF2 has dispersion. The cell keeps the untreated lattice, so a modified layer can be strained. Energies have no zero-point, thermal or spin–orbit terms, and none is a barrier. Each slab's energy had a search for lower electronic states, spin-polarised ones included. Each gas is the lowest of a few shapes, in each functional's own lowest spin, which needn't be the measured ground state.", "starting_surface": "Al₈₀, over 127.3 Å². The slab was cut from the bulk crystal, with 5 atomic layers. The lowest 2 are held at the bulk's places.", "search": "Basin hopping with short anneals, on the learned potentials PET-MAD-XS and PET-MAD-S (1.6), which have no spin, tried 33,515 structures, with the added atoms on the surface, in its bonds and beneath it. From the lowest, 200 more were tried on another learned potential. The lowest structures with other added elements were also tried here, first on a learned potential. The surface's own atoms could move, but none was added or lost. A structure didn't count if a molecule had come off, if two like added atoms had bonded, if one lay among the held atoms, or if it stood over 6 Å above the starting top. DFT calculated 20 of them and relaxed 4, with PET-MAD-S choosing the optimiser's steps. DFT ranked them without spin, apart from the few that had a search for lower states. The lowest in this cell needn't be the real surface's form, nor one that it can reach.", "known_errors": "This kind's check against measurements passed for structures, and missed for energies and levels. In r²SCAN+rVV10, 25 bond lengths of adatoms on metals, Si and Ge were off by a mean 1.3% (0.03 Å), and the commonest site was right in all 30 layers, though for I on Ni(100) the lowest structure was a rebuilt one, and not the measured overlayer. It overbound H, O, Cl and I on metals by a mean 12% of the bond to the free atom (0.41 eV in 14 cases, against a mark of 8%), and by 28% in the four with a halogen. On those 14, rev-vdW-DF2 erred by 12% and RPBE by 5%. They take the lowest calculated coverage, which can be below the measured one. In r²SCAN+rVV10, eight changes of a work function, ionisation energy or electron affinity were off by a mean 38% (0.51 eV, against a mark of 25%), and 11 of 12 measured signs were right. The largest error was 87% (2.6 eV), for O on diamond, where the search found a rebuilt layer that the real surface needn't have. Against nine measured enthalpies of reactions among main-group gases, the bare electronic energies were off by a mean 2% (0.16 eV) in r²SCAN+rVV10, 8% in RPBE, 5% in rev-vdW-DF2 and 2% in HSE06. Against four of tungsten's fluorides, which also lack spin–orbit coupling, r²SCAN+rVV10 overbound by a mean 7% (0.9 eV). Removal energies haven't been checked against measurements, and aren't etch rates. They can jump by several eV between coverages, with how well the hole heals. Of about 1,600 whose remaining atoms another calculation also reached, a fifth were over 10% lower with the rest in its lowest known form. RPBE's removal energies can be far below the others'. In one test each on Si, TiN and HfO₂, relaxing the slabs in RPBE at its own volume raised them by 1, 5 and 19% (up to 0.65 eV), which closed under a fifth of that difference. A second search, twice as hard and from another seed, ended over 0.05 eV a cell above or below the first in 3 of 78 plain overlayers, and in 33 of 76 rebuilt layers. Those 33 differed by a median 3% of the mean reaction energy (0.04 eV), and four by over 10%. On the same structures and one k-point, VASP differed from our DFT code by a mean 0.7% in both 173 reaction energies (0.01 eV) and 100 removal energies (0.03 eV). Lower structures can still have been missed. A rebuilt layer's shift of levels depends on the structure that its search ended in, which all the methods share. In 76 such layers a second search moved it by a mean 22% (0.24 eV) in r²SCAN+rVV10, and by up to 2 eV, with a change of sign. It moved 78 plain overlayers' shifts by a mean 4%, and seven of those by 0.05 to 0.5 eV.", "lowest_structure_in_r²SCAN+rVV10": "Back bonds broken in the cell: 56. Added atoms that lie beneath a neighbour: 5. Atoms other than H, N, O, S and halogens that lie over 1.2 Å from the starting places that they best match: 16 Al (up to 2.3 Å). With so many moved, another matching of the atoms could give far fewer broken and new bonds. New bonds among the surface's own atoms: 14 Al–Al.", "reaction_energies_eV (negative is downhill)": [{"reaction": "1/2 O₂(g) → O(surface)", "mean_from_the_starting_surface": {"r²SCAN+rVV10": -5.07, "RPBE": -4.29, "rev-vdW-DF2": -4.91}, "methods_on_its_sign": "they agree", "mean_from_12_to_16_in_the_cell": {"r²SCAN+rVV10": -5.48, "RPBE": -4.44, "rev-vdW-DF2": -5.18}}, {"reaction": "O(g) → O(surface)", "mean_from_the_starting_surface": {"r²SCAN+rVV10": -7.91, "RPBE": -7.18, "rev-vdW-DF2": -7.99}, "methods_on_its_sign": "they agree"}, {"reaction": "H₂O(g) → O(surface) + H₂(g)", "mean_from_the_starting_surface": {"r²SCAN+rVV10": -2.59, "RPBE": -1.92, "rev-vdW-DF2": -2.48}, "methods_on_its_sign": "they agree"}], "taking_off_an_atom": {"about": "The energy to take one atom of the surface into the gas, alone or with ligands from within 5 Å. PET-MAD-S ranked up to 12 unlike atoms that have enough within that reach, mostly with only their own and the nearest others, and DFT relaxed what the easiest of those left behind. That had no further search, so each value is an upper bound on its reaction's energy in this cell. A lone atom was taken from a modified site. Bonds and moves are net changes, since a like atom can drop into the hole. Only these products were tried.", "from_this_surface": [{"leaves_as": "Al(g)", "its_unpaired_electrons_in_r²SCAN+rVV10": 1, "energy_eV": {"r²SCAN+rVV10": 6.07, "RPBE": 5.1, "rev-vdW-DF2": 5.58}, "methods_on_the_sign": "they agree", "bonds_cut": {"Al–Al": 2, "Al–O": 3}, "atoms_tried": 5, "largest_move_of_the_rest_Å": 0.41}, {"leaves_as": "AlO(g)", "its_unpaired_electrons_in_r²SCAN+rVV10": 1, "energy_eV": {"r²SCAN+rVV10": 6.93, "RPBE": 5.36, "rev-vdW-DF2": 6.22}, "methods_on_the_sign": "they agree", "bonds_cut": {"Al–Al": 5, "Al–O": 3}, "net_bonds_gained_by_the_rest": {"Al–Al": 3}, "its_ligands": "It had none of its 1 ligand, and took 1 from other atoms.", "atoms_tried": 10, "largest_move_of_the_rest_Å": 0.87}], "from_the_starting_surface": [{"leaves_as": "Al(g)", "its_unpaired_electrons_in_r²SCAN+rVV10": 1, "energy_eV": {"r²SCAN+rVV10": 4.15, "RPBE": 3.53, "rev-vdW-DF2": 3.69}, "methods_on_the_sign": "they agree", "bonds_cut": {"Al–Al": 8}, "atoms_tried": 1, "largest_move_of_the_rest_Å": 0.09}]}, "the_modified_layer": {"about": "All in r²SCAN+rVV10, as means over each group. For the surface's own atoms, two numbers are the values before and after the modification. Bonds are judged by distance. A back bond joins two of the starting surface's atoms, other than H and terminal groups, and counts as broken once it's 25% longer or another atom has gone into it. ICOHP (more negative for a stronger covalent bond, and not a bond energy) and the bond order ICOBI come from our DFT code's own, still provisional projection, and compare only between bonds of the same elements. Bader's charges are left out where their basins are in doubt. Löwdin's depend on the projection, and show only trends.", "added_atoms": [{"atoms": "10 O, bonded to 3 Al", "height_over_those_Å": 0.45, "Bader_charge_e": -1.75, "Löwdin_charge_e": -0.83, "O–Al": {"length_Å": 1.843, "range_Å": [1.79, 1.9], "ICOHP_eV": -5.4, "ICOBI": 0.53}}, {"atoms": "5 O, bonded to 3 Al, with at least one of those over 0.6 Å above it", "height_over_those_Å": 0.14, "Bader_charge_e": -1.79, "Löwdin_charge_e": -0.83, "O–Al": {"length_Å": 1.803, "ICOHP_eV": -5.43, "ICOBI": 0.49}}, {"atoms": "1 O, bonded to 2 Al", "height_over_those_Å": 0.69, "Bader_charge_e": -1.72, "Löwdin_charge_e": -0.86, "O–Al": {"length_Å": 1.706, "ICOHP_eV": -7.59, "ICOBI": 0.78}}], "lowest_and_highest_added_atom_over_the_starting_top_Å": [-0.91, 1.61], "mean_distance_to_the_nearest_like_added_atom_Å": {"O": 2.64}, "the_surface's_atoms": [{"atoms": "1 Al, bonded to 1 O of the added atoms", "rise_Å": -0.01, "Bader_charge_e": [0.01, 0.6], "change_of_Löwdin_charge_e": 0.33, "back_bonds_an_atom": {"before": 12.0, "kept": 10.0, "broken": 2.0}, "kept_back_bonds": {"to": "Al", "length_Å": [2.832, 2.877], "ICOHP_eV": [-1.68, -1.62], "ICOBI": [0.236, 0.215]}}, {"atoms": "8 Al, bonded to 2 O of the added atoms", "rise_Å": 0.31, "Bader_charge_e": [0.0, 1.49], "change_of_Löwdin_charge_e": 0.72, "back_bonds_an_atom": {"before": 10.0, "kept": 6.2, "broken": 3.8, "new": {"Al": 1.0}}, "kept_back_bonds": {"to": "Al", "length_Å": [2.831, 2.921], "ICOHP_eV": [-1.82, -1.41], "ICOBI": [0.261, 0.179]}}, {"atoms": "4 Al, bonded to 3 O of the added atoms", "rise_Å": 0.54, "Bader_charge_e": [0.0, 2.19], "change_of_Löwdin_charge_e": 1.03, "back_bonds_an_atom": {"before": 8.0, "kept": 4.0, "broken": 4.0, "new": {"Al": 1.5}}, "kept_back_bonds": {"to": "Al", "length_Å": [2.834, 3.048], "ICOHP_eV": [-2.19, -0.96], "ICOBI": [0.338, 0.123]}}, {"atoms": "2 Al, bonded to 4 O of the added atoms", "rise_Å": 0.93, "Bader_charge_e": [0.0, 2.57], "change_of_Löwdin_charge_e": 1.34, "back_bonds_an_atom": {"before": 8.0, "kept": 3.0, "broken": 5.0, "new": {"Al": 1.0}}, "kept_back_bonds": {"to": "Al", "length_Å": [2.833, 3.151], "ICOHP_eV": [-2.24, -0.39], "ICOBI": [0.344, 0.026]}}, {"atoms": "2 Al, bonded to 5 O of the added atoms", "rise_Å": 0.9, "Bader_charge_e": [0.0, 2.59], "change_of_Löwdin_charge_e": 1.32, "back_bonds_an_atom": {"before": 8.0, "kept": 2.0, "broken": 6.0, "new": {"Al": 2.0}}, "kept_back_bonds": {"to": "Al", "length_Å": [2.857, 3.237], "ICOHP_eV": [-1.56, -0.23], "ICOBI": [0.251, 0.012]}}], "broken_back_bonds_in_the_cell": 56}, "levels_eV": {"work_function_before_and_after": {"r²SCAN+rVV10": [4.42, 3.89], "RPBE": [4.24, 3.73], "rev-vdW-DF2": [4.44, 4.04]}, "its_change": {"r²SCAN+rVV10": -0.53, "RPBE": -0.51, "rev-vdW-DF2": -0.4}}, "other_structures": {"others_that_r²SCAN+rVV10_relaxed_to_within_0.01_to_0.2_eV_a_cell": 0}, "structure": {"about": "Relaxed in r²SCAN+rVV10, in Cartesian Å, and without its 48 deepest atoms.", "cell": [[11.281, 0.0, 0.0], [0.0, 11.281, 0.0], [0.0, 0.0, 27.0]], "added": ["O 5.64 5.64 11.67", "O 6.88 8.50 11.25", "O 6.88 2.78 11.25", "O 4.40 8.50 11.25", "O 4.40 2.78 11.25", "O 6.88 11.28 11.22", "O 4.40 11.28 11.22", "O 9.49 1.48 11.12", "O 9.49 9.80 11.12", "O 1.79 1.48 11.12", "O 1.79 9.80 11.12", "O 11.28 11.28 9.83", "O 5.64 7.05 9.20", "O 5.64 4.23 9.20", "O 5.64 9.87 9.15", "O 5.64 1.41 9.15"], "others": ["Al 5.64 7.20 10.98", "Al 5.64 4.08 10.98", "Al 5.64 9.91 10.95", "Al 5.64 1.37 10.95", "Al 8.57 11.28 10.62", "Al 2.71 11.28 10.62", "Al 8.55 2.99 10.62", "Al 8.55 8.29 10.62", "Al 2.73 2.99 10.62", "Al 2.73 8.29 10.62", "Al 11.28 9.63 10.56", "Al 11.28 1.65 10.56", "Al 11.28 4.27 10.36", "Al 11.28 7.01 10.36", "Al 8.99 5.64 10.32", "Al 2.29 5.64 10.32", "Al 5.64 5.64 8.08", "Al 0.00 5.64 8.05", "Al 5.64 8.45 8.05", "Al 5.64 2.83 8.05", "Al 5.64 11.28 8.03", "Al 11.28 11.28 8.00", "Al 11.28 8.39 7.97", "Al 11.28 2.88 7.97", "Al 8.53 2.83 7.91", "Al 8.53 8.45 7.91", "Al 2.75 2.83 7.91", "Al 2.75 8.45 7.91", "Al 8.48 11.28 7.90", "Al 2.80 11.28 7.90", "Al 8.49 5.64 7.77", "Al 2.79 5.64 7.77"]}, "run_times": ["r²SCAN+rVV10 relaxation of the starting surface in our DFT code, with other functionals' single points (80 atoms): 483 s on 16 vCPUs (AMD EPYC).", "r²SCAN+rVV10 relaxations of a gas in our DFT code, with other functionals' single points, 6 runs (1 to 3 atoms): 29 to 1,029 s each on 8 vCPUs (AMD EPYC).", "relaxations with the treatment undone, on the learned potential PET-MAD-S (1.6): 53 s on 32 vCPUs (AMD EPYC 9755).", "r²SCAN+rVV10 relaxations of the surfaces that products leave behind, in our DFT code, with other functionals' single points, 2 runs (79 to 94 atoms): 446 to 1,264 s each on 32 vCPUs (Intel Xeon).", "basin hopping on the learned potentials PET-MAD-XS and PET-MAD-S (1.6), 2 runs (96 atoms): 2,639 to 2,686 s each on 16 vCPUs (AMD EPYC).", "random changes to structures, with no calculation: 8 s on 4 vCPUs (AMD EPYC).", "relaxations with a learned potential, and not DFT, 2 runs (96 atoms): 2 to 32 s each on one shared H100.", "r²SCAN+rVV10 relaxations of a coverage's candidates in our DFT code, with other functionals' single points (96 atoms): 2,226 s on 32 vCPUs (Intel Xeon)."]}